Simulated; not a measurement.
{"formula": "Na3NdPm2S6", "space_group": "C2/m", "property": "electric field gradients and quadrupole couplings", "method": {"name": "r²SCAN", "program": "our DFT code", "known_error": "In our tests on 74 crystals, 83 quadrupole couplings of various elements lay typically 10% from the measured ones, and within 25% four times in five, though small ones can be far off."}, "notes": ["The gradients are for atoms at rest. Vzz is the tensor's principal value of largest size. A coupling is the size of eQVzz/h, for the isotope's tabulated quadrupole moment Q (Stone, IAEA, INDC(NDS)-0833, 2021). A site's number counts its element's sites in the structure's order.", "Any hyperfine field from the 4f moments of Nd and Pm is left out.", "The remaining notes are on the crystal's structure and ground state.", "Nd and Pm are calculated as trivalent, with their 4f electrons held in the core, so those moments and levels are left out. Their PAW files are pslibrary's, regenerated with an added f projector that was set by agreement with VASP.", "The gap in r²SCAN is usually too narrow, but the 4f levels that are left out, above all Pr's and Tb's, can really lie inside a wide gap, and make the real one narrower still."], "values": {"sites": {"Na1": {"Vzz_1e21_V_per_m2": -0.067, "asymmetry": 0.01, "Vzz_axis": "at 20° to its shortest bond (to S)", "isotope": "23Na", "quadrupole_coupling_size_MHz": 0.168, "highest_NQR_line_MHz": 0.084}, "Na2": {"Vzz_1e21_V_per_m2": -0.044, "asymmetry": 0.57, "Vzz_axis": "at 46° to its shortest bond (to S)", "isotope": "23Na", "quadrupole_coupling_size_MHz": 0.112, "highest_NQR_line_MHz": 0.059}, "Nd": {"Vzz_1e21_V_per_m2": null}, "Pm": {"Vzz_1e21_V_per_m2": null}, "S1": {"Vzz_1e21_V_per_m2": -0.078, "asymmetry": 0.19, "isotope": "33S", "quadrupole_coupling_size_MHz": 0.131, "highest_NQR_line_MHz": 0.066}, "S2": {"Vzz_1e21_V_per_m2": -0.085, "asymmetry": 0.43, "isotope": "33S", "quadrupole_coupling_size_MHz": 0.143, "highest_NQR_line_MHz": 0.074}}}, "structure": {"cell": {"a": 7.106, "b": 12.307, "c": 7.051, "beta": 109.63}, "sites": [["Na", "2a", 0, 0, 0], ["Na", "4g", 0, 0.3332, 0], ["Nd", "2d", 0, 0.5, 0.5], ["Pm", "4h", 0, 0.1667, 0.5], ["S", "4i", 0.2431, 0, 0.7347], ["S", "8j", 0.2457, 0.3324, 0.7344]], "relaxed_in": "r²SCAN", "starting_structure": "a calculated one from the Alexandria database"}, "ground_state": {"method": "r²SCAN", "program": "our DFT code", "energy_above_hull_meV_per_atom": 0, "magnetic_order_without_4f_moments": "none"}, "notes_on_the_results": {"notes": ["In 10²¹ V/m², Vzz comes out as +3.51 (asymmetry 0.03) at Nd and +3.12 (asymmetry 0.02) at Pm. That isn't given as a value, since the 4f electrons are frozen as a round shell, which leaves out their own gradient."]}, "run_times": {"this_property": ["Our DFT code, r²SCAN single point with electric field gradients (12 atoms, 135 k-points): 21 s on 4 vCPUs (Intel Xeon)."]}}